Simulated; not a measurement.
{"formula": "ScVO2(SeO3)2", "space_group": "P2_1/c", "property": "band gap", "method": {"name": "HSE06, without phonons or spin–orbit coupling, but for the values that name the coupling", "program": "dft", "known_error": "In our tests on 25 oxides of early transition metals to which it gave 2 to 4 eV, HSE06 missed the measured gap, mostly an edge of absorption, by 0.4 eV on average, and was usually too wide."}, "notes": ["Coordinates of k are in the reciprocal axes of the conventional cell.", "The remaining notes are on the crystal's structure and ground state.", "A real form can lie above another if it is made at high pressure or temperature. DFT can also misrank two forms, as r²SCAN puts rutile above anatase, and hcp Co above bcc."], "caution": "The crystal's structure or ground state is in some doubt; see the notes after the results.", "values": {"band_gap_eV": 3.96, "gap_type": "direct", "valence_top_at": "zone-boundary point k = (0.5, 0, 0)", "conduction_bottom_at": "zone-boundary point k = (0.5, 0, 0)", "least_direct_gap_eV": 3.96, "band_gap_with_spin_orbit_eV": 3.96}, "structure": {"cell": {"a": 6.621, "b": 15.919, "c": 6.683, "beta": 92.87}, "sites": [["Sc", "4e", 0.0584, 0.1983, 0.3555], ["V", "4e", 0.3314, 0.0166, 0.3152], ["Se", "4e", 0.0417, 0.1049, 0.851], ["Se", "4e", 0.4338, 0.684, 0.9731], ["O", "4e", 0.0247, 0.1766, 0.0361], ["O", "4e", 0.07, 0.1818, 0.6776], ["O", "4e", 0.1205, 0.0688, 0.3676], ["O", "4e", 0.2088, 0.5809, 0.6926], ["O", "4e", 0.2511, 0.6836, 0.1374], ["O", "4e", 0.37, 0.2177, 0.3828], ["O", "4e", 0.4242, 0.0618, 0.1301], ["O", "4e", 0.4956, 0.5723, 0.9694]], "relaxed_in": "r²SCAN", "starting_structure": "a measured one from the Crystallography Open Database"}, "ground_state": {"method": "r²SCAN", "program": "dft", "energy_above_hull_meV_per_atom": 7, "band_gap_eV": 2.78, "magnetic_order": "none"}, "notes_on_the_results": {"notes": ["The conduction bands are as low at a point near k = (0.31, 0, 0.22), to within 0.01 eV.", "Spin–orbit coupling doesn't change the gap in r²SCAN on this structure, and so is taken not to change HSE06's.", "The remaining notes are on the crystal's structure and ground state.", "The crystal lies 7 meV per atom above another structure of this formula, a measured one (COD 4336278) in space group P2_1/c too but with its atoms arranged differently."]}, "run_times": {"this_property": ["HSE06 single point with band energies (48 atoms, 16 k-points, bands at 5 k-points): 87 s on 32 vCPUs (AMD EPYC).", "r²SCAN+SOC single point with band energies (48 atoms, 16 k-points, with a search for the band edges over many further k-points): 64 s on 16 vCPUs (AMD EPYC).", "Together these used 63 vCPU-minutes.", "Of these, the runs added for a study of the band edges with spin–orbit coupling (methods run: r²SCAN+SOC) used 17 vCPU-minutes.", "A calculation may also rest on runs that weren't added for it."]}}